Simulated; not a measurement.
{"formula": "Si(SeO3)2", "space_group": "P2_1/c", "property": "large polarons", "method": {"name": "r²SCAN, by Fröhlich's model and Feynman's solution of it, from the band masses, the Born charges and the vibrations at Γ", "program": "dft", "known_error": "In our tests on six simple semiconductors and halides, the electrons' coupling lay within 20% of the value that follows from measurements in five (listed by Devreese, arXiv:cond-mat/0004497) and was half of it in CuCl (whose measured phonon we took from memory), and holes, edges of d or f bands and compounds of Pb, Bi or Po weren't tested."}, "notes": ["Spin–orbit coupling is left out. Where an edge is made of the levels of Se, other than s levels, it can change that carrier's mass severalfold, and the other values change with the mass.", "Masses are in electron masses, at the polar phonons' energy from each band edge, and α is the Fröhlich coupling. The model leaves out short-range forces, which can trap a carrier whatever its α.", "Here k is in the reciprocal vectors of the cell that is given.", "The remaining notes are on the crystal's structure and ground state.", "The gap in r²SCAN is typically 20 to 30% too narrow, by our tests."], "caution": "Some of these results are doubtful; see the notes after them.", "values": {"electron_frohlich_coupling": null, "electron_polaron_binding_meV": null, "electron_polaron_mass_m_e": null, "hole_frohlich_coupling": null, "hole_polaron_binding_meV": null, "hole_polaron_mass_m_e": null, "mean_longitudinal_polar_phonon_meV": 84}, "structure": {"cell": {"a": 4.935, "b": 6.751, "c": 8.587, "beta": 124.29}, "sites": [["Si", "2a", 0, 0, 0], ["Se", "4e", 0.3013, 0.165, 0.788], ["O", "4e", 0.1897, 0.0913, 0.2333], ["O", "4e", 0.2688, 0.154, 0.9777], ["O", "4e", 0.2855, 0.7026, 0.5889]], "relaxed_in": "r²SCAN", "starting_structure": "a guess, made by putting other elements into another crystal's structure, and relaxing or resizing it with learned potentials"}, "ground_state": {"method": "r²SCAN", "program": "dft", "energy_above_hull_meV_per_atom": 13, "magnetic_order": "none"}, "notes_on_the_results": {"notes": ["ε∞ is 3.26 and ε₀ is 7.07, and 1/ε∞ − 1/ε₀, as a mean over directions, is 0.165. The longitudinal polar modes that screen most lie between 51 and 109 meV.", "Electrons, at a point near k = (0.17, 0, −0.04): the conductivity mass is 1.7, and α uses ⟨√m⟩² = 2.6. Summed over the polar modes, α is 3.47, and with a mean phonon of 83 meV the length √(ħ/2mω) is 4.2 Å. The polaron is bound by 302 meV, and its mass is 5.4. With the band's anisotropy, the coupling is taken to add to the polaron's mass as α = 4.54 would in a round band. By direction and band, the masses run from about 0.82 to 8.1 or more, so one mass stands for them only roughly. So heavy a carrier, with so short a length, may really be a small polaron, which this model doesn't describe. None of these numbers for the electrons counts as a value, since in r²SCAN another valley at a point near k = (0.5, 0, 0), or a flat stretch of the band, lies within 0.05 eV of their edge, and the model leaves that out.", "Holes, at a point near k = (0, 0.24, 0): the conductivity mass is 4.0, and α uses ⟨√m⟩² = 4.8. Summed over the polar modes, α is 4.68, and with a mean phonon of 84 meV the length √(ħ/2mω) is 3.1 Å. The polaron is bound by 421 meV, and its mass is 21. With the band's anisotropy, the coupling is taken to add to the polaron's mass as α = 5.59 would in a round band. By direction and band, the masses run from about 2.1 to 8.7 or more, so one mass stands for them only roughly. The polaron's mass is unsure, since at so strong a coupling it rises steeply with any error in α, and the carrier may trap itself. None of these numbers for the holes counts as a value, since in r²SCAN another valley at a point near k = (0.04, 0, −0.43), or a flat stretch of the band, lies within 0.05 eV of their edge, and the model leaves that out."]}, "run_times": {"this_property": ["r²SCAN DFPT Γ-point phonons, permittivity and Born charges with their ground state (18 atoms, 40 k-points, further k-points of its own for the field's response): 66 s on 16 vCPUs (Intel Xeon).", "r²SCAN single point with band energies, 2 runs (18 atoms, 40 k-points, bands at 197 k-points): 9 s each on 16 vCPUs (AMD EPYC).", "r²SCAN single point with band energies, 7 runs (18 atoms, 40 k-points): from 7 s (bands at 1 k-point) to 19 s (bands at 22 k-points) on 4 vCPUs, summing to 1.8 min.", "Together these used 29 vCPU-minutes."]}}